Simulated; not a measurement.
{"formula": "Pb15TiO17", "space_group": "Pmm2", "property": "band gap under pressure", "method": {"name": "r²SCAN+rVV10, from cells of slightly less and more volume with the shape and atoms relaxed, at 0 K", "program": "dft", "known_error": "In our tests of r²SCAN on nine mostly stiff crystals without moments, the gap's dE/d ln V was on average 1.0 eV from the measured one and its dE/dP 7 meV per GPa, though a soft crystal's error per GPa can be many times that."}, "notes": ["Its molecules, chains or layers are only weakly bound to one another, so the modulus, and any slope per GPa, is rough.", "The slopes leave out spin–orbit coupling, which can change them.", "The remaining notes are on the crystal's structure and ground state.", "The gap in r²SCAN+rVV10 is typically 20 to 30% too narrow, by our tests."], "structure": {"cell": {"a": 3.824, "b": 32.884, "c": 4.895}, "sites": [["Pb", "1a", 0, 0, 0], ["Pb", "2g", 0, 0.1264, 0], ["Pb", "2g", 0, 0.2527, 1], ["Pb", "2g", 0, 0.3792, 0.9961], ["Pb", "2h", 0.5, 0.0632, 0.5201], ["Pb", "2h", 0.5, 0.1896, 0.5202], ["Pb", "2h", 0.5, 0.3159, 0.52], ["Pb", "2h", 0.5, 0.4425, 0.4988], ["Ti", "1b", 0, 0.5, 0.9132], ["O", "1b", 0, 0.5, 0.2666], ["O", "1c", 0.5, 0, 0.7419], ["O", "1d", 0.5, 0.5, 0.7923], ["O", "2g", 0, 0.0632, 0.7782], ["O", "2g", 0, 0.1895, 0.7782], ["O", "2g", 0, 0.3159, 0.7779], ["O", "2g", 0, 0.444, 0.7815], ["O", "2h", 0.5, 0.1264, 0.742], ["O", "2h", 0.5, 0.2528, 0.742], ["O", "2h", 0.5, 0.379, 0.74]], "relaxed_in": "r²SCAN+rVV10", "starting_structure": "a calculated one from the Materials Project"}, "values": {"gap_slope_with_pressure_meV_per_GPa": -129, "gap_slope_with_log_volume_eV": 3.76, "least_direct_gap_slope_with_log_volume_eV": null, "hydrostatic_bulk_modulus_GPa": 29.1}, "ground_state": {"method": "r²SCAN+rVV10", "program": "dft", "energy_above_hull_meV_per_atom": 5, "band_gap_eV": 1.53, "band_gap_with_spin_orbit_eV": 1.48, "magnetic_order": "none"}, "notes_on_the_results": {"notes": ["With 2% less and more volume (steps of 0.02 in ln V), and the shape and atoms relaxed, the pressure changes by +0.63 and −0.54 GPa, which is a bulk modulus of 29.1 GPa. Each 1% of volume changes a by 0.10%, b by 0.00% and c by 0.90%.", "The r²SCAN+rVV10 gap changes by −73 meV when squeezed and by +78 meV when stretched, so dE/d ln V is 3.76 eV and dE/dP is −129.1 meV per GPa.", "The least direct gap is given no slope, since the cell folds the bands of a smaller one."]}, "run_times": {"this_property": ["r²SCAN+rVV10 relaxation in a fixed cell, 6 runs (33 atoms, 64 k-points): from 53 s (1 step) to 4.5 min (6 steps) on 16 vCPUs (AMD EPYC), summing to 12 min.", "r²SCAN+rVV10 single point with band energies, 3 runs (33 atoms, 24 k-points, bands at 35 k-points): 31 to 44 s each on 16 vCPUs (AMD EPYC), summing to 1.9 min.", "Together these used 3.8 vCPU-hours."]}}